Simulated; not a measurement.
{"formula": "MoCl5", "space_group": "P-1", "property": "relaxed structure and formation energy", "method": {"name": "r²SCAN+U+rVV10 (U = 2.7 eV on Mo)", "program": "dft", "known_error": "On oxides and halides with a U in our tests, it missed measured formation enthalpies by 0.03 eV per atom and volumes by 2% on average. Its competing phases and elements may have used any of our builds. Put on one zero, their energies agreed within 0.13 meV per atom in nine of ten, but about one magnetic run in fifty ended in another state."}, "notes": ["A learned potential took the relaxation's first steps, and DFT finished it. No distortion of lower symmetry was looked for, except any that an order of spins or orbitals brings, so the crystal may be unstable against one.", "The hull is built from a list of measured and predicted phases of these elements, in the same method. Most of those were relaxed by a learned potential and then loosely by DFT, which in a few left the potential's cell as it was.", "The energies of the metals with a U, and of O₂, F₂ and Cl₂, each have a shift that is fitted to measured formation enthalpies.", "A label such as Cl1 counts that element's sites, in the structure's order.", "The formation energy is relative to Mo's fitted energy and Cl₂'s fitted energy.", "Another structure of this formula may hold other molecules, as an isomer does, and then isn't a form of the same compound.", "r²SCAN+U+rVV10 can choose the wrong magnetic order, or give one to a crystal that really has none."], "caution": "Some of these results are doubtful; see the notes after them.", "structure": {"cell": {"a": 6.039, "b": 6.549, "c": 8.998, "alpha": 108.37, "beta": 90.77, "gamma": 115.96}, "sites": [["Mo", "2i", 0.1035, 0.2133, 0.2168], ["Cl", "2i", 0.0631, 0.8079, 0.5603], ["Cl", "2i", 0.1283, 0.6291, 0.8568], ["Cl", "2i", 0.2547, 0.1957, 0.9549], ["Cl", "2i", 0.301, 0.9953, 0.2385], ["Cl", "2i", 0.4398, 0.5807, 0.3429]], "relaxed_in": "r²SCAN+U+rVV10 (U = 2.7 eV on Mo)", "before_relaxation": {"source": "a measured one from the Crystallography Open Database", "space_group": "P-1", "cell": {"a": 6.074, "b": 6.594, "c": 9.048, "alpha": 108.42, "beta": 90.81, "gamma": 116.12}, "sites": [["Mo", "2i", 0.1022, 0.2133, 0.2166], ["Cl", "2i", 0.0662, 0.8112, 0.5658], ["Cl", "2i", 0.1269, 0.6344, 0.8586], ["Cl", "2i", 0.2504, 0.1934, 0.9559], ["Cl", "2i", 0.2969, 0.9981, 0.2371], ["Cl", "2i", 0.4349, 0.5757, 0.3393]]}}, "values": {"formation_energy_eV_per_atom": -0.9, "energy_above_hull_meV_per_atom": 0, "band_gap_eV": 0.74, "gap_is_direct": false, "least_direct_gap_eV": 0.81, "density_g_per_cm3": 3.04, "volume_Å3_per_atom": 24.9, "magnetic_order": "ferromagnetic", "kind_of_order_is_decided_in_this_method": false, "net_moment_μB_per_formula_unit": 1.0, "dimensions_of_bonding": 0, "is_polar": false, "nearest_neighbours_Å": {"Mo–Cl": 2.27}, "neighbours": {"Mo": "6 Cl (4 at 2.27, 1 at 2.53 and 1 at 2.54 Å) [MoCl₆ octahedron, uneven bonds, angles 82 to 95°]", "Cl1": "1 Mo at 2.27 Å", "Cl2": "1 Mo at 2.27 Å", "Cl3": "2 Mo at 2.53 and 2.54 Å (98° apart)", "Cl4": "1 Mo at 2.27 Å", "Cl5": "1 Mo at 2.27 Å"}, "shortest_distances_of_other_pairs_Å": {"Mo–Mo": 3.81}, "lowest_mixture_of_other_formulas": [{"formula": "MoCl6", "space_group": "P-31m", "share_of_atoms": 0.583, "formation_energy_eV_per_atom": -0.762, "structure_is_from": "the Materials Project"}, {"formula": "MoCl4", "space_group": "P2/c", "share_of_atoms": 0.417, "formation_energy_eV_per_atom": -1.06, "structure_is_from": "the Materials Project"}], "energy_above_that_mixture_meV_per_atom": -13}, "measured": ["Measured at an unlisted temperature: a = 6.074 Å, b = 6.594 Å, c = 9.048 Å, α = 108.42°, β = 90.81° and γ = 116.12° (Beck and Wolf, Acta Crystallographica B, 1997; COD 2101942). The relaxed volume is 1.6% smaller. In the measured cell, the relaxed fractional coordinates put every atom within 0.05 Å of its measured place.", "Measured on MoCl5 (C2/m): density 2.928 g/cm³ (given as specific gravity).", "Measured on MoCl5 (monoclinic, C2/m): density 2.928 g/cm³.", "Measured on MoCl5 (C2/m): formation enthalpy -528.8 kJ/mol, or -0.9134 eV/atom (298 K).", "Measured on MoCl5 (C2/m): formation enthalpy -0.9107 eV/atom (298 K).", "Measured on MoCl5 (C2/m): formation enthalpy -126 kcal/mol, or -0.9106 eV/atom (298 K).", "Measured on MoCl5 (C2/m): volume 25.90 Å³/atom (diffraction)."], "notes_on_the_results": {"notes": ["Through its 6 Cl, Mo shares an edge with 1 Mo.", "The strongest bonds, judged by their lengths, form separate Mo₂Cl₁₀ groups, and the shortest contact between those is Cl–Cl at 3.39 Å.", "Another structure of this formula, a measured one (COD 2310943) in space group C2/m, lies 1 meV per atom above the crystal, which counts as a tie, and has nearly the same volume.", "The magnetic order is undecided, since the lowest states are too close to rank with confidence.", "The gap depends on the order: in r²SCAN+U+rVV10 and on the same k-points, another state, with opposed spins and no net moment, has a gap that is 0.21 eV wider.", "Occupations of the d shells' natural orbitals, out of 1 for each spin, with U = 2.7 eV on Mo: Mo, majority 0.98, 0.49, 0.44, 0.42, 0.41 and minority 0.44, 0.42, 0.30 × 2, 0.21.", "The electrons with a U may settle in several states, and this is the lowest that a search found in this cell.", "The band gap is indirect, from a point near k = (0.21, 0.3, 0.07) to a point near k = (0.02, 0.12, 0.27). Both edges of the gap belong to the majority spin. The least direct gap within one spin lies at a point near k = (0.17, 0.23, 0.2). Here k is in the reciprocal axes of the conventional cell.", "A U works against bonds between atoms of Mo or W, and favours moments in their place. In our tests the U stretched the Mo–Mo pairs of four halides 0.6 to 0.7 Å beyond their measured lengths, which r²SCAN alone missed by 0.2 to 0.3. It stretched two other crystals' by 0.2, and left several as they were. In this crystal, atoms of Mo or W have moments, and their polyhedra share edges or faces. Not all such neighbours really bond. But if these do, their moments, their couplings and the gap may be false, and a form with shorter bonds may be more stable.", "The gap in r²SCAN+U+rVV10 may be too narrow, but a U on Mo or W can also open a gap in a crystal that is really a metal."]}, "run_times": {"relaxation_and_ground_state": ["The learned potential PET-MAD, first guess at the structure, which DFT may not use (12 atoms): 16 s on 4 vCPUs (AMD EPYC).", "r²SCAN+U+rVV10 single point, 23 runs: from 6 s (12 atoms, 80 k-points, light settings) to 24 s (48 atoms, 20 k-points, spin-polarised, light settings) on 16 vCPUs (AMD EPYC), summing to 5.4 min.", "r²SCAN+U+rVV10 single point, 2 runs (12 atoms, 18 k-points, spin-polarised, light settings): 13 to 14 s each on 4 vCPUs (AMD EPYC).", "r²SCAN+U+rVV10 search for the lowest filling of the orbitals, 2 runs (12 atoms, 12 k-points, spin-polarised, light settings): 26 s to 3.9 min each on 4 vCPUs (AMD EPYC).", "r²SCAN+U+rVV10 relaxation, 3 runs (spin-polarised): from 21 s (12 atoms, 144 k-points, 2 steps) to 36 s (12 atoms, 75 k-points, 9 steps) on 16 vCPUs (AMD EPYC), summing to 88 s.", "r²SCAN+U+rVV10 single point with band energies, 3 runs (12 atoms, 144 k-points, spin-polarised): from 20 s (bands at 30 k-points) to 32 s (bands at 237 k-points) on 16 vCPUs (AMD EPYC), summing to 74 s.", "Together these used 2.5 vCPU-hours."]}}